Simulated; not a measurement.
{"title": "H* + H* → H₂(g), at the two atoms of one dimer (Ge–H and Ge–H) on Si(001)-2×1", "sort": "recombinative desorption", "process": "epitaxy on Si from the vapour, or its doping, pretreatment or contamination", "equation": "H* + H* → H₂(g)", "surface": "Si(001)-2×1: rows of dimers, eight to a cell. It is clean but for the reacting site. The site is the two atoms of one dimer (Ge and Ge), which each bear H. In the equation, * marks a group on the surface.", "series": [{"series": "recombinative desorption, as the site's atoms change (reaction: H* + H* → H₂(g); crystal: Si; face: (001)-2×1; cover of the other sites: none; site: the two atoms of one dimer)", "what_changes": "the site's atoms", "here": "at the two atoms of one dimer (Ge–H and Ge–H)"}, {"series": "recombinative desorption, as the reaction changes (crystal: Si; face: (001)-2×1; cover of the other sites: none; site: the two atoms of one dimer; site's atoms: Ge and Ge)", "what_changes": "the reaction", "here": "H* + H* → H₂(g), at the two atoms of one dimer (Ge–H and Ge–H)"}, {"series": "recombinative desorption, as the crystal changes (reaction: H* + H* → H₂(g); face: (001)-2×1; cover of the other sites: none; strain: that of growth on Si; at the two atoms of one dimer (Ge–H and Ge–H))", "what_changes": "the crystal", "here": "Si"}, {"series": "recombinative desorption, as the face changes (reaction: H* + H* → H₂(g); crystal: Si; cover of the other sites: none; site's atoms: Ge and Ge)", "what_changes": "the face", "here": "(001)-2×1, at the two atoms of one dimer (Ge–H and Ge–H)"}, {"series": "recombinative desorption, as the cover of the other sites changes (reaction: H* + H* → H₂(g); crystal: Si; face: (001)-2×1; at the two atoms of one dimer (Ge–H and Ge–H))", "what_changes": "the cover of the other sites", "here": "none"}, {"series": "recombinative desorption, as the site changes (reaction: H* + H* → H₂(g); crystal: Si; face: (001)-2×1; cover of the other sites: none; site's atoms: Ge and Ge)", "what_changes": "the site", "here": "at the two atoms of one dimer (Ge–H and Ge–H)"}], "method": {"slab": "The slab has 7 atomic layers, and was built at the bulk's r²SCAN+rVV10 lattice constants. Its lowest two layers are held, as is the underside's ending of H. The top's reconstruction and cover were chosen, and weren't tested against others. For this record DFT relaxed all but the 64 held atoms of the slab's 146 (Ge₂Si₁₁₀H₃₄), in a periodic cell of 15.37 by 15.37 Å at 90° (2.36 nm²) that is 27.5 Å high.", "dft": "Plane-wave PAW DFT in our DFT code, with a cutoff of 510 eV (around which the plane waves fade out), the single k-point (0.25, 0.25), Gaussian smearing of 0.02 eV and a dipole correction. Each gas is one molecule in a box, at the same cutoff. Structures were converged on r²SCAN+rVV10's own forces, to 0.03 eV/Å unless a doubt says otherwise, by our optimiser, in which a learned potential only chooses the next point. Each energy is then a single point with a search for lower electronic states, magnetic ones included. The values in HSE06-D3(BJ), rev-vdW-DF2 and RPBE are such single points on r²SCAN+rVV10's structures, and not those methods' own minima or saddles. RPBE has no dispersion term, so can put a state that dispersion binds, as it does a large adsorbed molecule, far too high.", "search": "Paths were searched with the potential PET-MAD (PET-MAD-S 1.6, learned from r²SCAN without spin), with D3(BJ) added. From 3 choices of reacting atoms it relaxed 191 poses with the bonds half made, tried to climb from 4 of them to saddles, and drove the bonds from 20 other starts, and found 24 paths, repeats included. 5 of the lowest paths were then tried in DFT. The record gives one that runs downhill from the gas if there is one, and otherwise the lowest, preferring those without side reactions. Each saddle has a negative curvature in DFT, and was followed down on both sides. A lower path, or another reaction altogether, may exist.", "zero_point_terms": "They are harmonic, from the vibrations of 8 atoms at and around the reacting bonds, with all the others held. Each is for r²SCAN+rVV10's own states, and needn't suit a method whose value is between others.", "warnings": "The optimiser's points go through the program's interface for dynamics, which can warn of a trajectory's energy whenever the search jumps to an unrelated structure. A real change of electronic state at a given structure shows against its single point, and is then listed as a doubt."}, "known_errors": ["This sort of step missed our check against measurements. Against 6 measured barriers to the desorption of H₂ from Si, Ge and diamond, and of HCl and HBr from Ge, with zero-point terms added and the lowest of our mechanisms for each, r²SCAN+rVV10 was off by 0.33 eV on average (15% of their mean size), and too high in 4. On the same structures the error was 0.34 eV (15%) in HSE06-D3(BJ), 0.43 eV (19%) in rev-vdW-DF2, 0.49 eV (21%) in RPBE. Of 8 differences over 0.3 eV between those cases, r²SCAN+rVV10 had the right sign in 8, and was off by 0.63 eV (39%) on average. Most of the references rest on desorption peaks with an assumed prefactor, and are uncertain by about 15%. The largest misses, on diamond, are each for one mechanism. ", "In 94 random steps of this kind, a second search with two to four times the tries found a path more than 0.1 eV lower, or one with no barrier, in 6, where barriers averaged 1.0 eV. Six slower ones hadn't ended, and neither search can find a mechanism that wasn't among its routes.", "On our structures, mostly of non-metals, VASP's single points repeated 133 of r²SCAN+rVV10's barriers to 0.008 eV on average (1% of their mean size), and 159 reaction energies to 0.012 eV (1%). A finer k-mesh moved such values by under 0.01 eV on average (under 1%), and by 0.17 eV at most.", "Energies are electronic ones, extrapolated to no smearing, with no zero-point, thermal or entropy terms and no spin–orbit coupling. They hold for this slab and coverage, and the slab's size wasn't varied for this case."], "doubts": ["Some of these results are doubtful; see the notes after them."], "reacting_bonds": {"site_and_mechanism": "the two groups join and leave", "bonds_to_form": ["H145–H146"], "bonds_to_break": ["Ge11–H145", "Ge12–H146"], "pairs_that_the_search_drew_together": ["Ge11–H146"]}, "outcome": "One saddle was found on the path.", "values": [{"quantity": "barrier", "definition": "The energy of the saddle less that of the surface before the step. The path itself starts 0.86 eV above the latter, and no barrier between those two was calculated.", "eV": {"r²SCAN+rVV10": 2.02, "HSE06-D3(BJ)": 2.03, "rev-vdW-DF2": 1.79, "RPBE": 1.83}, "agreement": "The slab's 3 methods with dispersion span 0.24 eV, or 12% of r²SCAN+rVV10's value.", "zero_point_term_to_add_eV": {"r²SCAN+rVV10": -0.11}}, {"quantity": "reverse barrier", "definition": "The energy of the saddle less that of the path's end.", "eV": {"r²SCAN+rVV10": 0.77, "HSE06-D3(BJ)": 0.85, "rev-vdW-DF2": 0.9, "RPBE": 0.99}, "agreement": "The slab's 3 methods with dispersion span 0.13 eV, or 17% of r²SCAN+rVV10's value.", "zero_point_term_to_add_eV": {"r²SCAN+rVV10": -0.02}}, {"quantity": "reaction energy", "definition": "The energy of the products apart less that of the surface before the step. It's negative where the step releases energy. The surface after is the lowest of 3 relaxed forms.", "eV": {"r²SCAN+rVV10": 1.33, "HSE06-D3(BJ)": 1.3, "rev-vdW-DF2": 0.97, "RPBE": 0.81}, "agreement": "The slab's 3 methods with dispersion agree on the sign, and span 0.36 eV, or 27% of r²SCAN+rVV10's value. RPBE, without dispersion, has the same sign as r²SCAN+rVV10.", "zero_point_term_to_add_eV": {"r²SCAN+rVV10": -0.14}}, {"quantity": "reaction energy before anything leaves", "definition": "The energy of the path's end less that of the surface before the step.", "eV": {"r²SCAN+rVV10": 1.25, "HSE06-D3(BJ)": 1.19, "rev-vdW-DF2": 0.89, "RPBE": 0.84}, "agreement": "The slab's 3 methods with dispersion agree on the sign, and span 0.36 eV, or 29% of r²SCAN+rVV10's value. RPBE, without dispersion, has the same sign as r²SCAN+rVV10.", "zero_point_term_to_add_eV": {"r²SCAN+rVV10": -0.09}}, {"quantity": "desorption energy of what leaves", "definition": "The energy of the products apart less that of the path's end. It includes the surface's relaxation afterwards, and no barrier to it was searched for.", "eV": {"r²SCAN+rVV10": 0.08, "HSE06-D3(BJ)": 0.12, "rev-vdW-DF2": 0.08, "RPBE": -0.02}, "agreement": "The slab's 3 methods with dispersion agree on the sign, and span 0.04 eV.", "zero_point_term_to_add_eV": {"r²SCAN+rVV10": -0.05}}], "rate_constants": {"about": "log₁₀ of rates in s⁻¹ over one saddle at one site, by harmonic transition-state theory. Each takes its method's energies, and r²SCAN+rVV10's quantum vibrations of the atoms that the zero-point terms cover, with those under 50 cm⁻¹ raised to that. The spread is that of the methods with dispersion. It isn't the whole error, since tunnelling, other paths, anharmonic motion and the other atoms' entropy are left out. None is given where a barrier is too low for the theory, or from a molecule that the method binds by under 3kT. They haven't been checked against measurements, and aren't rates of growth or etching.", "tables": [{"of": "From the surface before the step over the saddle.", "rates": [{"celsius": 400, "log10_per_second": {"r²SCAN+rVV10": -0.9, "HSE06-D3(BJ)": -1.0, "rev-vdW-DF2": 0.8, "RPBE": 0.6}, "spread_in_decades": 1.8}, {"celsius": 600, "log10_per_second": {"r²SCAN+rVV10": 2.4, "HSE06-D3(BJ)": 2.4, "rev-vdW-DF2": 3.8, "RPBE": 3.6}, "spread_in_decades": 1.4}, {"celsius": 800, "log10_per_second": {"r²SCAN+rVV10": 4.5, "HSE06-D3(BJ)": 4.5, "rev-vdW-DF2": 5.6, "RPBE": 5.5}, "spread_in_decades": 1.1}, {"celsius": 1000, "log10_per_second": {"r²SCAN+rVV10": 6.0, "HSE06-D3(BJ)": 6.0, "rev-vdW-DF2": 6.9, "RPBE": 6.8}, "spread_in_decades": 0.9}]}]}, "notes": ["HSE06-D3(BJ)'s values are less sure, since the program warned of the surface before the step, the saddle, the path's end and the surface after the step (dispersion reference change)."], "states": {"about": "All of these are r²SCAN+rVV10's, unless a key names another method. An atom's number is its place in the cell, and a bonded neighbour is any atom within about 1.3 times the sum of the covalent radii, which at a saddle can be a mere contact. Energies count from the surface before the step, with any arriving gas far away. An imaginary wavenumber is from DFT's curvature along a direction that the optimiser's model gave, so its size is a lower limit. Stiff vibrations are the harmonic ones above 1300 cm⁻¹, of the atoms around the reacting bonds alone. Bader's charges are left out where their basins were doubtful, and on a slab with covalent bonds between like atoms, where their signs can mislead. Löwdin's are on another scale, and are too positive by the electrons that their orbitals miss, as their mean shows. A slab's gap and edges are those of the whole thin slab at its k-points, surface states and underside included, so they aren't the material's own. Those points omit Γ, so they can overstate even the slab's gap, and serve only to compare states. Where a molecule has no bound empty level, its LUMO is a state of its box. The dipole is the whole cell's, and is positive where its positive end is on top.", "in_order": [{"state": "the surface before the step", "is": "a minimum", "energy_eV": 0.0, "lengths_Å": {"H145–H146": 3.61, "Ge11–H145": 1.54, "Ge12–H146": 1.53, "Ge11–H146": 3.42}, "stiff_vibrations_per_cm": [2068, 2076], "bonded_neighbours_Å": {"Ge11": "H145 1.54, Si27 2.40, Si23 2.40, Ge12 2.49", "Ge12": "H146 1.53, Si28 2.40, Si24 2.40, Ge11 2.49", "H145": "Ge11 1.54", "H146": "Ge12 1.53"}, "loewdin_charges_e": {"Ge11": 0.06, "Ge12": 0.08, "H145": -0.01, "H146": -0.01, "mean of all atoms": 0.04}, "gap_eV": {"r²SCAN+rVV10": 0.65, "HSE06-D3(BJ)": 1.02}, "band_edges_from_the_vacuum_eV": {"r²SCAN+rVV10": {"highest_filled": -5.32, "lowest_empty": -4.67}, "HSE06-D3(BJ)": {"highest_filled": -5.48, "lowest_empty": -4.46}}, "dipole_e_Å": -0.25}, {"state": "the path's start", "is": "a minimum", "energy_eV": 0.86, "lengths_Å": {"H145–H146": 2.4, "Ge11–H145": 1.54, "Ge12–H146": 1.76, "Ge11–H146": 1.69}, "other_bonds_since_the_reactants": "Ge11–Ge12 parted"}, {"state": "the saddle", "is": "a saddle", "energy_eV": 2.02, "lengths_Å": {"H145–H146": 1.08, "Ge11–H145": 1.7, "Ge12–H146": 1.98, "Ge11–H146": 1.79}, "angles_deg": {"Ge11–H145–H146": 77, "Ge12–H146–H145": 157}, "imaginary_wavenumber_per_cm": 1162, "stiff_vibrations_per_cm": [1641], "bonded_neighbours_Å": {"Ge11": "H145 1.70, H146 1.79, Si23 2.39, Si27 2.39, Ge12 2.67", "Ge12": "Si28 2.45, Si24 2.45, Ge11 2.67", "H145": "Ge11 1.70", "H146": "Ge11 1.79"}, "loewdin_charges_e": {"Ge11": 0.11, "Ge12": -0.16, "H145": 0.04, "H146": 0.14, "mean of all atoms": 0.04}, "gap_eV": {"r²SCAN+rVV10": 0.64, "HSE06-D3(BJ)": 1.02}, "dipole_e_Å": -0.24}, {"state": "the path's end", "is": "a minimum", "energy_eV": 1.25, "lengths_Å": {"H145–H146": 0.75, "Ge11–H145": 2.8, "Ge12–H146": 3.78, "Ge11–H146": 2.76}, "stiff_vibrations_per_cm": [4330], "bonded_neighbours_Å": {"Ge11": "Si27 2.38, Si23 2.38, Ge12 2.53", "Ge12": "Si24 2.47, Si28 2.47, Ge11 2.53", "H145": "H146 0.75", "H146": "H145 0.75"}, "loewdin_charges_e": {"Ge11": 0.2, "Ge12": -0.14, "H145": 0.05, "H146": 0.05, "mean of all atoms": 0.04}, "gap_eV": {"r²SCAN+rVV10": 0.62, "HSE06-D3(BJ)": 1.0}, "dipole_e_Å": -0.24}, {"state": "the surface after the step", "is": "a minimum", "bonded_neighbours_Å": {"Ge11": "Si27 2.38, Si23 2.38, Ge12 2.52", "Ge12": "Si24 2.47, Si28 2.47, Ge11 2.52"}, "loewdin_charges_e": {"Ge11": 0.19, "Ge12": -0.13, "mean of all atoms": 0.04}, "gap_eV": {"r²SCAN+rVV10": 0.6, "HSE06-D3(BJ)": 0.98}, "band_edges_from_the_vacuum_eV": {"r²SCAN+rVV10": {"highest_filled": -5.32, "lowest_empty": -4.72}, "HSE06-D3(BJ)": {"highest_filled": -5.48, "lowest_empty": -4.5}}, "dipole_e_Å": -0.29}, {"state": "the leaving gas", "is": "a molecule of H₂", "lengths_Å": {"H145–H146": 0.74}, "stiff_vibrations_per_cm": [4429], "bonded_neighbours_Å": {"H145": "H146 0.74", "H146": "H145 0.74"}, "loewdin_charges_e": {"H145": 0.04, "H146": 0.04, "mean of all atoms": 0.04}, "homo_lumo_gap_eV": {"r²SCAN+rVV10": 10.91, "HSE06-D3(BJ)": 11.49}}]}, "structures": {"about": "Positions in Å of the reacting groups and the atoms that hold them, with the vacuum along +z. The slab is periodic in its plane, so two bonded atoms may be printed a cell apart. The minima and saddles are r²SCAN+rVV10's.", "the path's start": "Ge11 7.95 7.69 14.99; Ge12 11.30 7.69 15.44; Si23 7.79 5.64 13.78; Si24 11.43 5.85 13.79; Si27 7.79 9.74 13.78; Si28 11.43 9.53 13.79; H145 7.30 7.69 16.39; H146 9.54 7.69 15.54", "the saddle": "Ge11 8.38 7.69 14.71; Ge12 10.97 7.69 15.33; Si23 7.80 5.57 13.76; Si24 11.41 5.84 13.79; Si27 7.80 9.80 13.76; Si28 11.41 9.54 13.79; H145 8.17 7.69 16.40; H146 9.24 7.69 16.28", "the path's end": "Ge11 8.60 7.69 14.65; Ge12 11.00 7.69 15.45; Si23 7.78 5.63 13.78; Si24 11.44 5.88 13.82; Si27 7.78 9.74 13.78; Si28 11.44 9.50 13.82; H145 7.01 7.68 16.95; H146 7.69 7.68 17.26"}, "notes_on_the_results": {"doubts": ["As relaxed, the path's start differs from the surface as it was built and described: it has lost 1 Ge–Ge bond.", "The path's start lies 0.86 eV above the surface before the step. No path up to it was converged, so a higher saddle may lie there.", "By the path's start, Ge11–Ge12 parted too. The equation doesn't show that, and the energies include it."]}, "run_times": ["relaxations with the learned potential PET-MAD and D3(BJ) (146 atoms): 79 s on 8 vCPUs (AMD EPYC).", "r²SCAN+rVV10 relaxation in our DFT code, with the learned potential PET-MAD choosing the steps, 6 runs (144 to 146 atoms): 51 to 216 s each on 16 vCPUs (AMD EPYC, Intel Xeon).", "r²SCAN+rVV10 single point in our DFT code, with a search for lower electronic states, 10 runs (144 to 146 atoms): 107 to 510 s each on 16 vCPUs (AMD EPYC, Intel Xeon).", "search for the step's paths with the learned potential PET-MAD and D3(BJ) (146 atoms): 1,503 s on 16 vCPUs (AMD EPYC).", "r²SCAN+rVV10 search for saddles and their ends in our DFT code, with the learned potential PET-MAD choosing the steps (146 atoms): 1,672 s on 16 vCPUs (AMD EPYC).", "r²SCAN+rVV10 relaxation of a molecule in our DFT code, with the learned potential PET-MAD choosing the steps (2 atoms): 20 s on 8 vCPUs (Intel Xeon).", "r²SCAN+rVV10 single point of a molecule in our DFT code, with a search for lower electronic states (2 atoms): 25 s on 8 vCPUs (Intel Xeon).", "rev-vdW-DF2 single point of a molecule in our DFT code, with a search for lower electronic states (2 atoms): 16 s on 8 vCPUs (Intel Xeon).", "RPBE single point of a molecule in our DFT code, with a search for lower electronic states (2 atoms): 7 s on 8 vCPUs (Intel Xeon).", "HSE06-D3(BJ) single point of a molecule in our DFT code, with a search for lower electronic states (2 atoms): 14 s on 8 vCPUs (Intel Xeon).", "rev-vdW-DF2 single point in our DFT code, with a search for lower electronic states (146 atoms): 69 s on 16 vCPUs (AMD EPYC).", "RPBE single point in our DFT code, with a search for lower electronic states (146 atoms): 66 s on 16 vCPUs (AMD EPYC).", "HSE06-D3(BJ) single point in our DFT code, with a search for lower electronic states (146 atoms): 20 s on one H200.", "rev-vdW-DF2 single points on 3 structures in our DFT code, with a search for lower electronic states (146 atoms): 358 s on 16 vCPUs (Intel Xeon).", "RPBE single points on 3 structures in our DFT code, with a search for lower electronic states (146 atoms): 183 s on 16 vCPUs (AMD EPYC).", "HSE06-D3(BJ) single points on 3 structures in our DFT code, with a search for lower electronic states (146 atoms): 2,186 s on 16 vCPUs (Intel Xeon).", "r²SCAN+rVV10 force constants by finite differences in our DFT code, 4 runs (144 to 146 atoms): 387 to 886 s each on 16 vCPUs (AMD EPYC, Intel Xeon).", "r²SCAN+rVV10 force constants by finite differences in our DFT code (2 atoms): 36 s on 8 vCPUs (Intel Xeon)."]}